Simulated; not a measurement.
{"formula": "Ca4PuS5", "space_group": "I4/mmm", "property": "magnetic ground state among collinear orders", "method": {"name": "r²SCAN", "program": "dft", "known_error": "On compounds of Ce, Yb and the actinides in our tests, it told rightly whether a magnet has a net moment or is an antiferromagnet in 29 of 41, and gave moments to 30 of 43 that have no magnetic order."}, "notes": ["The moments are spins alone, and a site's is that within a sphere whose radius is about 0.4 of its atom's shortest bond.", "A label such as S1 counts that element's sites, in the structure's order.", "The values with spin–orbit coupling rest on a further run, with no atom moved and the spins started along c. All the others leave it out. A small change in an actinide's spin doesn't show that the coupling matters little.", "A partly filled 5f shell has several states in r²SCAN, and a calculation can end in one that is up to 0.1 eV per atom above the lowest, with another gap and another ranking of the magnetic orders. In our tests, r²SCAN's volumes for metals with moments on plutonium ran from 6% too small to 10% too large.", "The moments on plutonium are the spins alone, without the orbital moment, which opposes the spin and is usually as large or larger. The real moments on plutonium, and their order, may be quite different, and in many such metals they vanish. With five 5f electrons plutonium's real moment is about 1 μB at most, and with six it is zero, so a larger spin here doesn't mean a larger real moment.", "DFT can miss strong correlation in the 5f bands of plutonium, so the real states at the Fermi level may be quite different.", "r²SCAN can give a metal moments that are too large, or that the real one lacks, and can choose the wrong order."], "caution": "Some of these results are doubtful; see the notes after them.", "values": {"magnetic_order": "antiferromagnetic", "kind_of_order_is_decided_in_this_method": false, "net_moment_μB_per_formula_unit": 0.0, "site_moments_μB": {"Pu": [5.11, -5.11], "S1": [0.06, -0.06]}, "with_spin_orbit": {"sizes_of_spin_moments_μB": {"Pu": 4.92}}, "without_it_on_the_same_k_points": {"sizes_of_spin_moments_μB": {"Pu": 5.12}}, "list_of_orders": [{"order": "the ground state's order (spins opposed in none of the Pu–Pu pairs at 4.02 Å, none at 5.69 Å and all at 14.58 Å)", "energy_meV_per_magnetic_atom": -1.4}, {"order": "spins opposed in none of the Pu–Pu pairs at 4.02 Å, none at 5.69 Å and half at 14.58 Å", "energy_meV_per_magnetic_atom": -0.2}, {"order": "parallel spins", "energy_meV_per_magnetic_atom": 0}, {"order": "spins opposed in 1/4 of the Pu–Pu pairs at 4.02 Å, half at 5.69 Å and 1/4 at 14.58 Å", "energy_meV_per_magnetic_atom": 34}, {"order": "spins opposed in half of the Pu–Pu pairs at 4.02 Å, all at 5.69 Å and half at 14.58 Å", "energy_meV_per_magnetic_atom": 98}]}, "structure": {"cell": {"a": 4.021, "c": 28.596}, "sites": [["Ca", "4e", 0, 0, 0.2004], ["Ca", "4e", 0, 0, 0.3992], ["Pu", "2a", 0, 0, 0], ["S", "2b", 0, 0, 0.5], ["S", "4e", 0, 0, 0.1008], ["S", "4e", 0, 0, 0.2999]], "relaxed_in": "r²SCAN", "starting_structure": "a calculated one from the Alexandria database"}, "ground_state": {"method": "r²SCAN", "program": "dft", "energy_above_hull_meV_per_atom": 22}, "notes_on_the_results": {"notes": ["By their coarse meshes of k-points, the list's energies can be several meV off.", "The magnetic order is undecided, since the lowest states are too close to rank with confidence. One of them has a net moment of 5.9 μB per formula unit, and the values are for another. Spins are parallel out to 14.50 Å, and opposed in all of the Pu–Pu pairs at 14.58 Å and in all at 15.65 Å. The spins form alternating (001) layers, 14.3 Å apart. The pairs that S bridges at over 140° are Pu–S–Pu at 5.69 Å (180°), all parallel.", "This is the lowest state found from six collinear starts. The list's distances and energies, per Pu, are from rougher runs with fewer k-points, on the structure relaxed from parallel spins. With the full k-points, and relaxed only where that promised a gain, this state lies 1.6 meV per Pu below parallel spins. Relaxing this order promised next to no gain, so its structure is the one to which the parallel start relaxed. The list leaves out further states, from +161 up.", "Spin–orbit coupling takes the ground state's density of states at the Fermi level from 0.17 to 0.56 per eV per atom. So large a change may come from a sharp peak, and is then unreliable."]}}